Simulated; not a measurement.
{"formula": "Rb2Zn3BeF12", "space_group": "R-3m", "property": "electric field gradients and quadrupole couplings", "method": {"name": "r²SCAN", "program": "dft", "known_error": "In our tests on 74 crystals, none a known magnet or with a U, 83 quadrupole couplings lay typically 10% from the measured ones, but small ones can be far off, and in four salts with nearly degenerate d orbitals Fe's Mössbauer splittings were mostly 1.6 to 3 times too large."}, "notes": ["The gradients are for atoms at rest. Vzz is the tensor's principal value of largest size. A coupling is the size of eQVzz/h, for the isotope's tabulated quadrupole moment Q (Stone, IAEA, INDC(NDS)-0833, 2021). A site's number counts its element's sites in the structure's order.", "The gradients are those of the magnetic state, whose order, uneven filling of the orbitals or slight distortion can give a site a gradient or an asymmetry that the structure's symmetry forbids. Where it makes a site's atoms differ, the largest is given. An NQR line leaves out the hyperfine field of that order, which would split it.", "The remaining notes are on the crystal's structure and ground state.", "Without a U, r²SCAN can turn an insulating oxide or halide with moments into a metal.", "r²SCAN can give a metal moments that are too large, or that the real one lacks, and can choose the wrong order."], "caution": "Some of these results are doubtful; see the notes after them.", "structure": {"cell": {"a": 7.159, "c": 16.577}, "sites": [["Rb", "6c", 0, 0, 0.365], ["Zn", "9d", 0.5, 0, 0.5], ["Be", "3a", 0, 0, 0], ["F", "18h", 0.1178, 0.8822, 0.9429], ["F", "18h", 0.1312, 0.8688, 0.1997]], "relaxed_in": "r²SCAN", "starting_structure": "a calculated one from the Alexandria database"}, "values": {"sites": {"Rb": {"Vzz_1e21_V_per_m2": -0.1, "asymmetry": 0.0, "isotope": "87Rb", "quadrupole_coupling_size_MHz": 0.319, "highest_NQR_line_MHz": 0.16}, "Zn": {"Vzz_1e21_V_per_m2": 1.37, "asymmetry": 0.5, "Vzz_axis": "at 17° to its shortest bond (to F)", "isotope": "67Zn", "quadrupole_coupling_size_MHz": 4.05, "highest_NQR_line_MHz": 1.16}, "Be": {"Vzz_1e21_V_per_m2": 0.01}, "F1": {"Vzz_1e21_V_per_m2": 13.5, "asymmetry": 0.25}, "F2": {"Vzz_1e21_V_per_m2": 13.0, "asymmetry": 0.31}}}, "ground_state": {"method": "r²SCAN", "program": "dft", "energy_above_hull_meV_per_atom": 59, "magnetic_order": "ferromagnetic"}, "notes_on_the_results": {"notes": ["At Rb, Be, F1 and F2, a coarser mesh of k-points may change the gradient by up to a quarter, or by 0.04 × 10²¹ V/m² where it is small.", "At Be the asymmetry comes out as 0.00, and 9Be's coupling and highest NQR line as 0.011 and 0.005 MHz. Only Vzz is given as a value, and it shows only that the gradient is near zero, since in a metal so small a one may be mostly the k-mesh's noise.", "The remaining notes are on the crystal's structure and ground state.", "The ground state's Fermi level lies about 0.4 eV below a gap of about 6.0 eV, with 2 holes between them for every 18 atoms."]}, "run_times": {"this_property": ["r²SCAN single point with electric field gradients, 2 runs (18 atoms, spin-polarised): 27 s (7×7×7 k-mesh) and 63 s (9×9×9 k-mesh) on 16 vCPUs (Intel Xeon)."]}}